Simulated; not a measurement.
{"conductor": "Pd2Si (Fe2P type)", "space_group": "P-62m (189)", "shape": "a free-standing (0001) film with both faces ending in Pd and Si that, as cut, lies 1.75 Å above the next layer, of Pd and Si", "atoms_in_the_bare_cut's_repeat": "Pd15Si8", "nominal_thickness_nm_at_r²SCAN's_lattice": 0.9, "series": ["The (0001) films of Pd2Si (Fe2P type) with both faces ending in Pd and Si that, as cut, lies 1.75 Å above the next layer, of Pd and Si"], "about": "The ballistic conductance counts the channels that are open along the current, with the atoms at rest. It's the most that this perfect periodic structure could pass, with ideal contacts, and isn't a resistivity: a real line conducts far less once it's longer than a mean free path, and roughness can scatter its surface's states most.", "method": "Plane-wave PAW DFT in VASP, in r²SCAN, PBEsol, RPBE and PBEsol+SOC, at 450 eV, with the datasets Si and Pd, about 15 Å of vacuum and no dipole correction. The structure is r²SCAN's, and in PBEsol and RPBE it's scaled evenly to that method's own bulk volume, without being relaxed again. PBEsol+SOC adds spin–orbit coupling to PBEsol's converged potential, without further self-consistency. The self-consistent run, which gives the work function, has a Gaussian smearing of 0.06 eV, and k-points that span 60 Å or more. In its fixed potential we took the bands and their slopes at 252 k-points in r²SCAN, on a mesh that is 3 times as fine near the Fermi level. Our own script then continued each level linearly across its cell of that mesh, found the chemical potential at 300 K, and averaged the number of open channels over the electrons' energies. The bulk's values are calculated likewise, along the same direction. The nominal thickness is that of a layer that holds the conductor's atoms at the bulk's mean volume for an atom. The excess energy is at 0 K, over as much of the bulk crystal as its atoms make, with the rest as diamond Si. That is a lower bound, as the conductor may form a richer compound before it can stand beside that element. 1 fΩ m² is 10⁻¹⁵ Ω m², and one quantum is 77.5 µS.", "structure_found_by": "It's a flat cut through the crystal. It keeps r²SCAN's bulk lattice along its plane, in the shortest repeat. PBEsol relaxed all its atoms, both as cut and from a shaken start with no symmetry. The shaken one ended no lower, to within 8 meV, so r²SCAN then relaxed the other. Longer repeats and other packings weren't searched, so it needn't be the lowest form, and a real film might reconstruct or break up. r²SCAN's relaxation has 0.1 eV of smearing, and k-points that span 40 Å or more. With those it also tried a start with parallel moments and one with mixed signs. No moment of 0.1 μB stayed that lowers the cell by 3 meV, so the final runs start with no spin.", "tests": "Our sums gave free electrons' exact conductance within 1% in one, two and three dimensions, but they can miscount at a node or a small gap, usually upwards, unless the mesh there is very fine. Several metals' bulk conductances are within about 1% of those that a second code, our DFT code, gave by another method, and CoSi's and CuAl2's within 3%. A finer mesh moved most tested bulks' by at most about 1%. In seven films, of Cu, Ru, Mo, NiAl, MoP, CoSi and NbAs, a cutoff of 600 eV, 5 Å more vacuum, denser k-points or a finer mesh for the bands moved r²SCAN's conductance by at most 1.1%, its excess energy by 0.4% and its work function by 0.03 eV (0.7%). ", "lab_check": "The conductance hasn't been checked against measurements. The work functions missed our check, on 24 clean faces of ten elements, in films of 1.5 nm or more, against Derry, Kern and Worth's recommended values (as arXiv:1902.07811 quotes them). On average r²SCAN's were 0.28 eV (5.9%) off, PBEsol's 0.20 eV (4.2%) and RPBE's 0.41 eV (8.7%), mostly too low, where our mark was 5%. Their changes between faces were 38 to 43% off, against a mark of 35%, though about 89% had the right sign.", "results": {"r²SCAN": {"ballistic_conductance_along": {"[11-20]": {"in_quanta_of_2e2_over_h_per_nm_of_width": 3.7, "per_area_of_the_cross_section_per_fOhm_m2": 0.32, "the_bulk's_per_fOhm_m2": 0.357, "over_the_bulk's": 0.895, "quanta_with_the_chemical_potential_shifted_by_eV": {"-0.2": 4.52, "-0.1": 3.35, "+0.1": 4.17, "+0.2": 4.77}, "conductivity_over_the_bulk's_if_all_states_had_one_lifetime": 0.831}, "[1-100]": {"in_quanta_of_2e2_over_h_per_nm_of_width": 3.74, "per_area_of_the_cross_section_per_fOhm_m2": 0.324, "the_bulk's_per_fOhm_m2": 0.351, "over_the_bulk's": 0.924, "quanta_with_the_chemical_potential_shifted_by_eV": {"-0.2": 4.43, "-0.1": 3.39, "+0.1": 4.1, "+0.2": 4.65}, "conductivity_over_the_bulk's_if_all_states_had_one_lifetime": 0.831}}, "density_of_states_at_the_chemical_potential_per_eV_and_atom_of_the_conductor": 0.176, "the_bulk's_density_of_states": 0.192, "work_function_eV": 4.4, "excess_energy_eV_per_atom": 0.282, "excess_energy_per_nominal_surface_J_m2": 1.43}, "PBEsol": {"lengths_scaled_by": 0.9935, "ballistic_conductance_along": {"[11-20]": {"in_quanta_of_2e2_over_h_per_nm_of_width": 3.7, "per_area_of_the_cross_section_per_fOhm_m2": 0.322, "the_bulk's_per_fOhm_m2": 0.353, "over_the_bulk's": 0.913, "quanta_with_the_chemical_potential_shifted_by_eV": {"-0.2": 4.08, "-0.1": 3.34, "+0.1": 4.17, "+0.2": 4.88}, "conductivity_over_the_bulk's_if_all_states_had_one_lifetime": 0.894}, "[1-100]": {"in_quanta_of_2e2_over_h_per_nm_of_width": 3.76, "per_area_of_the_cross_section_per_fOhm_m2": 0.328, "the_bulk's_per_fOhm_m2": 0.345, "over_the_bulk's": 0.949, "quanta_with_the_chemical_potential_shifted_by_eV": {"-0.2": 4.03, "-0.1": 3.39, "+0.1": 4.14, "+0.2": 4.79}, "conductivity_over_the_bulk's_if_all_states_had_one_lifetime": 0.894}}, "density_of_states_at_the_chemical_potential_per_eV_and_atom_of_the_conductor": 0.174, "the_bulk's_density_of_states": 0.198, "work_function_eV": 4.49, "excess_energy_eV_per_atom": 0.306, "excess_energy_per_nominal_surface_J_m2": 1.57}, "RPBE": {"lengths_scaled_by": 1.0131, "ballistic_conductance_along": {"[11-20]": {"in_quanta_of_2e2_over_h_per_nm_of_width": 3.71, "per_area_of_the_cross_section_per_fOhm_m2": 0.317, "the_bulk's_per_fOhm_m2": 0.359, "over_the_bulk's": 0.883, "quanta_with_the_chemical_potential_shifted_by_eV": {"-0.2": 4.27, "-0.1": 3.29, "+0.1": 4.45, "+0.2": 5.49}, "conductivity_over_the_bulk's_if_all_states_had_one_lifetime": 0.828}, "[1-100]": {"in_quanta_of_2e2_over_h_per_nm_of_width": 3.74, "per_area_of_the_cross_section_per_fOhm_m2": 0.319, "the_bulk's_per_fOhm_m2": 0.355, "over_the_bulk's": 0.901, "quanta_with_the_chemical_potential_shifted_by_eV": {"-0.2": 4.18, "-0.1": 3.32, "+0.1": 4.38, "+0.2": 5.41}, "conductivity_over_the_bulk's_if_all_states_had_one_lifetime": 0.828}}, "density_of_states_at_the_chemical_potential_per_eV_and_atom_of_the_conductor": 0.202, "the_bulk's_density_of_states": 0.212, "work_function_eV": 4.23, "excess_energy_eV_per_atom": 0.218, "excess_energy_per_nominal_surface_J_m2": 1.08}, "PBEsol+SOC": {"lengths_scaled_by": 0.9935, "ballistic_conductance_along": {"[11-20]": {"in_quanta_of_2e2_over_h_per_nm_of_width": 3.7, "per_area_of_the_cross_section_per_fOhm_m2": 0.323, "the_bulk's_per_fOhm_m2": 0.35, "over_the_bulk's": 0.922, "quanta_with_the_chemical_potential_shifted_by_eV": {"-0.2": 4.09, "-0.1": 3.34, "+0.1": 4.23, "+0.2": 4.94}, "conductivity_over_the_bulk's_if_all_states_had_one_lifetime": 0.895}, "[1-100]": {"in_quanta_of_2e2_over_h_per_nm_of_width": 3.77, "per_area_of_the_cross_section_per_fOhm_m2": 0.328, "the_bulk's_per_fOhm_m2": 0.342, "over_the_bulk's": 0.958, "quanta_with_the_chemical_potential_shifted_by_eV": {"-0.2": 4.06, "-0.1": 3.4, "+0.1": 4.2, "+0.2": 4.84}, "conductivity_over_the_bulk's_if_all_states_had_one_lifetime": 0.895}}, "density_of_states_at_the_chemical_potential_per_eV_and_atom_of_the_conductor": 0.175, "the_bulk's_density_of_states": 0.199}}, "agreement_on_the_conductance_per_area": {"[11-20]": {"range_across_methods_as_percent_of_their_mean": 2, "it_is": "below the bulk's in every method"}, "[1-100]": {"range_across_methods_as_percent_of_their_mean": 3, "it_is": "below the bulk's in every method"}}, "inside_the_film": {"about": "In r²SCAN. The shares of the conductance along [11-20] weigh each state by its projections on the atoms' spheres, which favour d orbitals.", "layers": 5, "spacings_of_the_top_layers_in_the_bulk_and_here_A": [[1.752, 1.6], [1.752, 1.769], [1.752, 1.769]], "percent_of_the_conductance_by_layer_from_the_top": [["Pd3Si2", 22.0], ["Pd3Si", 18.2], ["Pd3Si2", 19.5], ["Pd3Si", 18.2], ["Pd3Si2", 22.0]]}, "structure_in_r²SCAN": {"repeat_A": [[6.4791, 0.0, 0.0], [3.2395, 5.6111, 0.0]], "currents'_directions": {"[11-20]": [1.0, 0.0, 0.0], "[1-100]": [0.0, -1.0, 0.0]}, "atoms_A": [["Pd", 11.501, 5.611, 7.524], ["Pd", 8.827, 4.067, 7.524], ["Pd", 8.827, 7.155, 7.524], ["Si", 6.479, 3.741, 7.791], ["Si", 3.24, 1.87, 7.791], ["Pd", 7.193, 5.611, 9.253], ["Pd", 7.742, 2.188, 9.253], ["Pd", 4.503, 3.424, 9.253], ["Si", 9.719, 5.611, 9.165], ["Pd", 11.415, 5.611, 11.0], ["Pd", 8.87, 4.142, 11.0], ["Pd", 8.87, 7.08, 11.0], ["Si", 6.479, 3.741, 11.0], ["Si", 3.24, 1.87, 11.0], ["Pd", 7.193, 5.611, 12.747], ["Pd", 7.742, 2.188, 12.747], ["Pd", 4.503, 3.424, 12.747], ["Si", 9.719, 5.611, 12.835], ["Pd", 11.501, 5.611, 14.476], ["Pd", 8.827, 4.067, 14.476], ["Pd", 8.827, 7.155, 14.476], ["Si", 6.479, 3.741, 14.209], ["Si", 3.24, 1.87, 14.209]]}, "run_times": ["r²SCAN relaxation of a bulk crystal, in VASP, 4 runs (2 to 9 atoms): 14 to 179 s each on 16 vCPUs (AMD EPYC, Intel Xeon).", "r²SCAN bands of a bulk crystal, in VASP (9 atoms): 724 s on 32 vCPUs (AMD EPYC).", "PBEsol relaxation of a bulk crystal, in VASP, 4 runs (2 to 9 atoms): 5 to 246 s each on 16 vCPUs (AMD EPYC, Intel Xeon).", "PBEsol bands of a bulk crystal, in VASP (9 atoms): 239 s on 32 vCPUs (AMD EPYC).", "RPBE relaxation of a bulk crystal, in VASP, 4 runs (2 to 9 atoms): 10 to 162 s each on 16 vCPUs (AMD EPYC, Intel Xeon).", "RPBE bands of a bulk crystal, in VASP (9 atoms): 246 s on 32 vCPUs (AMD EPYC).", "PBEsol bands with spin–orbit coupling of a bulk crystal, in VASP (9 atoms): 772 s on 32 vCPUs (AMD EPYC).", "PBEsol relaxation of a film, in VASP, 2 runs (23 atoms): 267 to 1,178 s each on 32 vCPUs (AMD EPYC).", "r²SCAN relaxation of a film, in VASP (23 atoms): 1,063 s on 32 vCPUs (AMD EPYC).", "r²SCAN single point of a film, in VASP, 2 runs (23 atoms): 616 to 1,412 s each on 32 vCPUs (AMD EPYC).", "r²SCAN bands of a film, in VASP (23 atoms): 7,558 s on 32 vCPUs (AMD EPYC).", "r²SCAN single point of a bulk crystal, in VASP, 2 runs (2 to 9 atoms): 27 to 201 s each on 16 vCPUs (AMD EPYC).", "PBEsol bands of a film, in VASP (23 atoms): 3,122 s on 32 vCPUs (AMD EPYC).", "PBEsol single point of a bulk crystal, in VASP, 2 runs (2 to 9 atoms): 9 to 48 s each on 16 vCPUs (Intel Xeon).", "RPBE bands of a film, in VASP (23 atoms): 2,423 s on 32 vCPUs (AMD EPYC).", "RPBE single point of a bulk crystal, in VASP, 2 runs (2 to 9 atoms): 9 to 74 s each on 16 vCPUs (AMD EPYC, Intel Xeon).", "PBEsol bands with spin–orbit coupling of a film, in VASP (23 atoms): 9,112 s on 32 vCPUs (AMD EPYC)."]}